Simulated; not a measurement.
{"formula": "Hf2Si", "space_group": "I4/mcm", "property": "vacancy", "of": {"defect": "Si vacancy", "charge": 0}, "method": {"name": "r²SCAN supercell, relaxed in a fixed cell", "program": "dft", "known_error": "In 25 pure metals the vacancy's energy was 0.3 eV from the measured one on average and up to 1.1 eV off; no alloy or metallic compound was checked, and of magnetic compounds only two oxides, whose O vacancies were 0.3 and 0.9 eV too high."}, "notes": ["It is in a supercell of 48 atoms that repeats every 10.3 Å.", "Its cell was run without spin, so no moment was looked for.", "In the compound the chemical potential of Si is at most its element's, and wherever it is lower, the vacancy costs less by as much.", "The values leave out spin–orbit coupling."], "structure": {"cell": {"a": 6.556, "c": 5.172}, "sites": [["Hf", "8h", 0.1568, 0.6568, 0], ["Si", "4a", 0, 0, 0.25]], "relaxed_in": "r²SCAN", "starting_structure": "a calculated one from the Materials Project"}, "values": {"formation_energy_with_its_atom_put_in_its_element_eV": 3.77, "the_same_with_no_atom_moved_eV": 3.81, "element_as": "Si (space group Fd-3m)", "change_of_net_moment_muB": null}, "ground_state": {"method": "r²SCAN", "program": "dft", "energy_above_hull_meV_per_atom": 0, "magnetic_order": "none"}, "notes_on_the_results": {"notes": ["Relaxing moves the nearest atoms: 2 Si by 0.03 Å outwards on average; 8 Hf by 0.01 Å inwards on average.", "A learned potential (PET-OMat) gave DFT its first guess, and found no other low minimum by pushing the atoms around this vacancy."]}, "run_times": {"this_property": ["The learned potential PET-OMat, relaxations of a supercell with a vacancy (47 atoms, 1 defect position): 17 s on 16 vCPUs (AMD EPYC).", "r²SCAN relaxation in a fixed cell, 2 runs (3×3×3 k-mesh, 4 steps): 39 s (47 atoms) and 50 s (48 atoms) on 16 vCPUs (AMD EPYC).", "r²SCAN single point, 2 runs (6 atoms): 6 s (6×6×6 k-mesh) and 17 s (1,536 k-points) on 4 vCPUs (AMD EPYC).", "r²SCAN single point, 2 runs (47 atoms): 32 s (3×3×3 k-mesh) and 2.5 min (192 k-points) on 16 vCPUs (AMD EPYC).", "Together these used 79 vCPU-minutes.", "Its runs, timed or not, include those on the perfect crystal, but not any shared ones behind its element's energy."]}}